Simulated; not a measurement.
{"title": "A matched pair for the selective deposition of TaN: Ta(NtBu)(NMe₂)₃, with SiMe₃(NMe₂) as the inhibitor, on W(110) and on Si₃N₄", "precursor": "Ta(NtBu)(NMe₂)₃ [(tert-butylimido)tris(dimethylamido)tantalum]", "inhibitor": "SiMe₃(NMe₂) [(dimethylamino)trimethylsilane]", "co-reactant": "NH₃ [ammonia]", "series": ["Selective deposition: each precursor, after SiMe₃(NMe₂) [(dimethylamino)trimethylsilane], on two surfaces. The first is bare W(110), and the second is amorphous Si₃N₄ with 4.3 NH₂ and 4.3 NH per nm²"], "method": "Plane-wave PAW DFT, on periodic slabs. Learned potentials quenched any glass and proposed the poses and paths, and r²SCAN+rVV10 refined the lowest, so it gives the structures, bond lengths and charges. The other functionals' energies are single points on those structures, with hybrids only where the slab has a gap. A lower pose or path may exist, and only a few sorts of first reaction were searched. On a layer those were up to three sorts at what is left of the surface, and one attack on the inhibitor.", "known_errors": "Such calculations failed our test of whether they predict a measured selectivity. A kinetic rule, which we fixed beforehand, turned their energies into a call of growth on one surface, on the other, or with no selectivity. It was right for 22 of 50 published cases (44%), where always saying “no selectivity” is right for 25. Of the 25 selective cases it got 6 and had 3 backwards, and it called 9 of the other 25 selective. Where all the functionals agreed it was right for 19 of 38. On 24 further cases it got 11, as does that same guess. This tests the slabs, the energies and that rule together, and says nothing of any one energy's accuracy. The simpler comparisons of rates that are given here weren't tested themselves, and neither they nor the methods' agreement should be read as a forecast of whether or where a film grows. Each surface is one small, ideal patch, which is taken to stay as it is. A rate is that of the most reactive site that was found, however scarce, so a face with few such sites can seem as reactive as one with many. Steps, grain boundaries, dirt, later reactions, the precursor's decomposition in the gas and the growth of nuclei are left out, so a ratio of first steps' rates isn't a film's selectivity. This method's transition states missed our check against measurements: r²SCAN+rVV10 put 18 of 19, mostly of small molecules on silicon and metals, lower against the gas than experiments do, and was off by 0.38 eV on average (76% of their mean size, or 3.7 decades in a rate at 250 °C), and rev-vdW-DF2 by 0.30 eV (59%). A second check judged r²SCAN+rVV10's mean errors by pass marks that we fixed beforehand. Its measurements are mostly of small molecules, and its desorptions mostly of weakly bound ones, near 200 K. The 55 free-energy barriers to desorption from metals were 22% off, mostly too high, which passes, but is no better than guessing one value for all (rev-vdW-DF2 was 30% off, mostly too low, and misses). Without Au and Ag r²SCAN+rVV10's error is 32%, which would miss. The 31 on bare oxides and graphite were 18% off, which passes (rev-vdW-DF2 was 29% off, and misses). The 20 prefactors of desorption were 1.5 decades off, mostly too high, which only just passes, but is no better than guessing one value for all. The 16 free-energy barriers to a first reaction on metals were 26% off, mostly too low, which misses (rev-vdW-DF2 was 26% off, mostly too low, and misses). The 14 free-energy barriers to a layer's decomposition on metals were 51% off, mostly too high, which misses, and is no better than guessing one value for all (rev-vdW-DF2 was 50% off, and misses). The worst was four times too high, in a perfect layer that left its fragments no free site, and 3 more layers gave no value. The 10 chances that a precursor reacts at a collision were 4.2 decades off, too high in 8, which misses, and is no better than guessing one value for all (rev-vdW-DF2 was 4.0 decades off, too high in 8, and misses). About half of those references are our estimates from the dose that saturates a face, whereas the calculation is for its best site. The 12 chances that H₂ or CH₄ reacts at a collision with a metal were 1.6 decades off, too high in 12, which passes (rev-vdW-DF2 was 1.0 decades off, too high in 10, and passes). The 43 full layers' densities were 27% off, which misses. On metals the outcome was right for 42 of 43 molecules that react on heating, and 18 of 27 that leave whole, which misses. Another 5 of its slowest cases hadn't ended. No rate was checked for a precursor of Mo, Ru or Hf, on a native oxide, or for any precursor on a layer. The Si₃N₄ slab isn't in its lowest form. The values here count from the slab as it was prepared, unless they say otherwise.", "definitions": "Energies are electronic ones, in eV, with no zero-point term. A binding energy, a top and a reaction energy count from the surface and the molecule apart, and are negative where they lie lower. A reaction's top is its highest saddle, or what stands in for one, and its products may lie higher still. Its barrier is that top above the whole molecule's bound state, as it's given. No barrier was searched between that state and the gas or a path's start, so the desorption barrier is taken as the binding's size. A reaction's values are those of the site where its path was followed, and its product may lie lower at another. A table of the fastest reaction's rates takes each method's own fastest at each temperature. But on a layer each reaction's way in from the gas was followed too, and gives the top where it's the harder step. A layer's loss counts from the intact layer, with any co-reactant apart. It's that of one of the better-held molecules, so a weaker one may go sooner, and the last ones later. A method that has no value for it is given r²SCAN+rVV10's in the fates. Those and the uptakes are a freshly dosed layer's, before any co-reactant. A star marks what is bound to the surface, and ·H a molecule or ligand that has taken up a hydrogen.", "rates": {"about": "Rates are by transition-state theory, from each named method's energies on r²SCAN+rVV10's structures, with a value for each temperature. The spread is the range of the methods' logarithms. rev-vdW-DF2 and optB88-vdW are close kin, so their agreement shows little. Gases are ideal, with their translation, rigid rotation, symmetry number and spin. Calculated vibrations are r²SCAN+rVV10's harmonic ones, of the whole molecule and of the surface's light atoms that it engages. A small imaginary one counts as real, and any under 50 cm⁻¹ is raised to that. Estimated vibrations come from a rule of ours, which turns a gas's rigid motions into soft vibrations and is fitted to calculated ones, so their prefactors are only typical ones. On 919 calculated states, most of them outside that fit, it misses the free energy's thermal part by 12% on average (about 13-fold in a rate at 280 °C), and by far more with bulky ligands, so it's shifted to match a like calculated state where there is one. For a bulky precursor that is bonded or reacting on an insulator's layer, that shift instead comes from fits of ours to how tightly its structure is held, made on about 4,000 calculated states. With each face left out in turn, they miss those states' thermal part by 5% on average (about threefold in a rate at 250 °C). They're less sure in the most crowded states, and at a top that is no saddle. On a conductor's layer the same fits are used, and are less sure, since they were made on insulators. They're corrected there by half of their mean miss on the clean face, for that precursor or else for others. Every site is taken to cover 0.2 nm², to match the calculated one, to ignore its neighbours and to trap each molecule that strikes it while it's empty. Desorption follows from that by detailed balance. “At once” marks a constant over kT/h, about 10¹³ s⁻¹, where this theory fails and no spread is given. A reaction's rate is how fast an unreacted site is converted for good, if that were its only reaction. A product can fall back until its by-product leaves, or until a further step uses it up, which is assumed to take a second. Only the time that a site spends unreacted is counted, so a rate can exceed that step's. A layer's group that leaves as a molecule counts as lost only once it's in the gas. An H atom that splits off an arriving molecule on a metal is assumed not to return. The rate includes the wait for a molecule, so it can't exceed the collisions, and methods that all reach that limit may still differ on the barrier. Tunnelling, other conformers and a weakly bound molecule's free gliding are left out, so the spread isn't the whole error. These are single steps on an ideal face, and not rates of growth.", "celsius": [150, 250, 350], "pressures_Pa": {"precursor": 10, "inhibitor": 100, "co-reactant": 100}}, "surfaces": {"W(110)": {"is": "bare W(110)", "work_function_eV": {"r²SCAN+rVV10": 4.99}}, "Si₃N₄": {"is": "amorphous Si₃N₄ with 4.3 NH₂ and 4.3 NH per nm²", "note": "This is one patch of 1.2 nm² of one glass, whose sites differ from each other and from other patches'. Its top has tetrahedra that share an edge, which may be unusually reactive.", "slab's_band_edges_from_the_vacuum_eV": {"r²SCAN+rVV10": {"highest_filled": -4.53, "lowest_empty": -0.76}, "HSE06-D3(BJ)": {"highest_filled": -5.15, "lowest_empty": -0.75}}}}, "precursor_on_the_clean_surfaces": {"W(110)": {"cell": "1.13 nm², 64 atoms before the gas, 3×3 k-points and 510 eV", "whole_molecule": {"held_by": "4 bonds between its Ta and the face's W and 3 bonds between its N and the face's W", "shortest_distances_Å": {"its Ta to the face's W": 2.68, "its N to the face's W": 2.01}, "its_most_stretched_bond": "Ta–N, by 15%", "bader_charge_of_the_bound_molecule_e": -0.94, "binding_energy_eV": {"r²SCAN+rVV10": -4.6, "rev-vdW-DF2": -3.99, "optB88-vdW": -4.01, "spread": "0.61 eV (13%)"}, "vibrations": "calculated", "desorption": {"log10_prefactor_per_second_at_250_C": 24.0, "log10_rate_constant_per_second": {"r²SCAN+rVV10": [-30.7, -20.2, -13.1], "rev-vdW-DF2": [-23.5, -14.4, -8.2], "optB88-vdW": [-23.6, -14.5, -8.3], "spread": [7.2, 5.8, 4.9]}}}, "fastest_reaction_by_r²SCAN+rVV10_at_250_C": {"equation": "Ta(NtBu)(NMe₂)₃ → C₁₀H₂₆N₄Ta* + H*, by C–H scission", "doubts": ["Some of these results are doubtful; see the notes after them."], "sort": "scission of one of its C–H bonds", "lengths_at_its_top_Å": {"C–H, parting": 1.29}, "bader_charge_of_the_gas's_atoms_at_its_end_e": -1.84, "barrier_eV": {"r²SCAN+rVV10": 0.57, "rev-vdW-DF2": 0.61, "optB88-vdW": 0.74, "spread": "0.17 eV (30%)"}, "top_eV": {"r²SCAN+rVV10": -4.03, "rev-vdW-DF2": -3.38, "optB88-vdW": -3.26, "spread": "0.77 eV (19%)"}, "reaction_energy_eV": {"r²SCAN+rVV10": -5.89, "rev-vdW-DF2": -5.08, "optB88-vdW": -4.92, "spread": "0.97 eV (16%)"}, "vibrations": "calculated and estimated", "log10_prefactor_per_second_at_250_C": 13.4, "notes_on_the_results": {"doubts": ["Its reaction energy is that of a lower form of the product, to which no way was calculated."]}}, "log10_rate_of_the_fastest_reaction_per_site_per_second": {"r²SCAN+rVV10": [4.1, 4.1, 4.0], "rev-vdW-DF2": [4.1, 4.1, 4.0], "optB88-vdW": [4.1, 4.1, 4.0], "spread": [0.0, 0.0, 0.0]}, "other_reactions": [{"equation": "Ta(NtBu)(NMe₂)₃ → Ta(NtBu)(NMe₂)₂* + NMe₂*", "r²SCAN+rVV10": {"top_eV": -4.32, "reaction_energy_eV": -4.91}}, {"equation": "Ta(NtBu)(NMe₂)₃ → Ta(NMe₂)₃* + NtBu*", "doubts": ["Some of these results are doubtful; see the notes after them."], "r²SCAN+rVV10": {"reaction_energy_eV": -5.51}, "notes_on_the_results": {"doubts": ["On its path the molecule comes near its periodic image, so the values include that contact.", "Its reaction energy is that of a lower form of the product, to which no way was calculated."]}}]}, "Si₃N₄": {"cell": "1.16 nm², 105 atoms before the gas, 1×1 k-points and 510 eV", "doubts": ["Some of these results are doubtful; see the notes after them."], "whole_molecule": {"held_by": "no bond or hydrogen bond, going by distances", "shortest_distances_Å": {"its Ta to the face's H": 3.11}, "bader_charge_of_the_bound_molecule_e": -0.01, "binding_energy_eV": {"r²SCAN+rVV10": -1.15, "rev-vdW-DF2": -0.98, "optB88-vdW": -1.35, "HSE06-D3(BJ)": -1.29, "ωB97M-V": -1.27, "spread": "0.37 eV (32%)"}, "vibrations": "calculated", "desorption": {"log10_prefactor_per_second_at_250_C": 19.3, "log10_rate_constant_per_second": {"r²SCAN+rVV10": [6.8, 9.2, 10.8], "rev-vdW-DF2": [8.9, 10.9, 12.2], "optB88-vdW": [4.4, 7.3, 9.2], "HSE06-D3(BJ)": [5.1, 7.9, 9.7], "ωB97M-V": [5.3, 8.0, 9.8], "spread": [4.5, 3.6, 3.0]}}}, "fastest_reaction_by_r²SCAN+rVV10_at_250_C": {"equation": "N–H* + Ta(NtBu)(NMe₂)₃ → N–Ta(NtBu)(NMe₂)₂* + HNMe₂", "doubts": ["Some of these results are doubtful; see the notes after them."], "sort": "exchange of its NMe₂ with the face's N–H", "lengths_at_its_top_Å": {"N–H, parting": 1.25, "H–N, forming": 1.37, "Ta–N, forming": 2.34}, "barrier_eV": {"r²SCAN+rVV10": 0.55, "rev-vdW-DF2": 0.57, "optB88-vdW": 0.57, "HSE06-D3(BJ)": 0.57, "ωB97M-V": 0.62, "spread": "0.07 eV (13%)"}, "top_eV": {"r²SCAN+rVV10": -0.6, "rev-vdW-DF2": -0.41, "optB88-vdW": -0.78, "HSE06-D3(BJ)": -0.72, "ωB97M-V": -0.65, "spread": "0.37 eV (62%)"}, "reaction_energy_with_the_by_product_in_the_gas_eV": {"r²SCAN+rVV10": -0.79, "rev-vdW-DF2": -0.69, "optB88-vdW": -0.96, "HSE06-D3(BJ)": -1.06, "ωB97M-V": -0.95, "spread": "0.37 eV (47%)"}, "desorption_barrier_of_the_by_product_eV": {"r²SCAN+rVV10": 0.61, "rev-vdW-DF2": 0.48, "optB88-vdW": 0.63, "HSE06-D3(BJ)": 0.52, "ωB97M-V": 0.66, "spread": "0.18 eV (30%)"}, "vibrations": "calculated", "log10_prefactor_per_second_at_250_C": 11.1, "notes_on_the_results": {"doubts": ["On its path the molecule comes near its periodic image, so the values include that contact."]}}, "log10_rate_of_the_fastest_reaction_per_site_per_second": {"r²SCAN+rVV10": [3.0, 1.6, 0.7], "rev-vdW-DF2": [0.8, -0.2, -0.9], "optB88-vdW": [4.1, 3.3, 2.1], "HSE06-D3(BJ)": [3.9, 2.8, 1.6], "ωB97M-V": [3.5, 2.1, 1.1], "spread": [3.3, 3.5, 3.0]}, "other_reactions": [{"equation": "N–H* + Ta(NtBu)(NMe₂)₃ → N–Ta(NHtBu)(NMe₂)₃*", "r²SCAN+rVV10": {"top_eV": -0.45, "reaction_energy_eV": -1.4}, "notes_on_the_results": {"doubts": ["At 250 °C its product mostly falls back."]}}, {"equation": "Ta(NtBu)(NMe₂)₃ → TaC₁₀H₂₇N₄*, with new covalent bonds, with further changes of bonds", "r²SCAN+rVV10": {"reaction_energy_eV": -1.62}, "notes_on_the_results": {"doubts": ["Bonds other than its own changed too, and the energies include that."]}}], "notes_on_the_results": {"doubts": ["The bound molecule comes within 2.7 Å of its periodic image, so its energy includes that contact."]}}}, "inhibitor_on_the_clean_surfaces": {"W(110)": {"cell": "1.13 nm², 64 atoms before the gas, 3×3 k-points and 510 eV", "whole_molecule": {"held_by": "1 bond between its N and the face's W", "shortest_distances_Å": {"its N to the face's W": 2.41}, "its_most_stretched_bond": "Si–N, by 6%", "bader_charge_of_the_bound_molecule_e": -0.08, "binding_energy_eV": {"r²SCAN+rVV10": -1.38, "rev-vdW-DF2": -1.11, "optB88-vdW": -1.14, "spread": "0.27 eV (20%)"}, "vibrations": "calculated", "desorption": {"log10_prefactor_per_second_at_250_C": 19.1, "log10_rate_constant_per_second": {"r²SCAN+rVV10": [3.1, 6.2, 8.3], "rev-vdW-DF2": [6.4, 8.8, 10.5], "optB88-vdW": [6.1, 8.6, 10.2], "spread": [3.3, 2.6, 2.2]}}}, "fastest_reaction_by_r²SCAN+rVV10_at_250_C": {"equation": "SiMe₃(NMe₂) → C₅H₁₄NSi* + H*, by C–H scission", "doubts": ["Some of these results are doubtful; see the notes after them."], "sort": "scission of one of its C–H bonds", "lengths_at_its_top_Å": {"C–H, parting": 1.39}, "bader_charge_of_the_gas's_atoms_at_its_end_e": -1.13, "barrier_eV": {"r²SCAN+rVV10": 0.32, "rev-vdW-DF2": 0.34, "optB88-vdW": 0.43, "spread": "0.11 eV (34%)"}, "top_eV": {"r²SCAN+rVV10": -1.06, "rev-vdW-DF2": -0.76, "optB88-vdW": -0.7, "spread": "0.36 eV (34%)"}, "reaction_energy_eV": {"r²SCAN+rVV10": -2.61, "rev-vdW-DF2": -2.16, "optB88-vdW": -2.03, "spread": "0.58 eV (22%)"}, "vibrations": "calculated", "log10_prefactor_per_second_at_250_C": 12.1, "notes_on_the_results": {"doubts": ["Its reaction energy is that of a lower form of the product, to which no way was calculated."]}}, "log10_rate_of_the_fastest_reaction_per_site_per_second": {"r²SCAN+rVV10": [5.4, 5.3, 5.3], "rev-vdW-DF2": [5.4, 5.3, 4.8], "optB88-vdW": [5.4, 5.2, 4.4], "spread": [0.0, 0.1, 0.9]}, "other_reactions": [{"equation": "SiMe₃(NMe₂) → SiMe₃* + NMe₂*", "doubts": ["Some of these results are doubtful; see the notes after them."], "r²SCAN+rVV10": {"reaction_energy_eV": -2.57}, "notes_on_the_results": {"doubts": ["No path was found.", "On its path the molecule comes near its periodic image, so the values include that contact."]}}]}, "Si₃N₄": {"cell": "1.16 nm², 105 atoms before the gas, 1×1 k-points and 510 eV", "whole_molecule": {"held_by": "1 hydrogen bond between its N and the face's H", "shortest_distances_Å": {"its N to the face's H": 2.12}, "bader_charge_of_the_bound_molecule_e": 0.01, "binding_energy_eV": {"r²SCAN+rVV10": -0.71, "rev-vdW-DF2": -0.63, "optB88-vdW": -0.85, "HSE06-D3(BJ)": -0.76, "ωB97M-V": -0.79, "spread": "0.22 eV (31%)"}, "vibrations": "calculated", "desorption": {"log10_prefactor_per_second_at_250_C": 17.7, "log10_rate_constant_per_second": {"r²SCAN+rVV10": [10.6, 12.0, 12.9], "rev-vdW-DF2": [11.5, 12.8, "at once"], "optB88-vdW": [9.0, 10.7, 11.8], "HSE06-D3(BJ)": [10.0, 11.5, 12.5], "ωB97M-V": [9.7, 11.3, 12.3], "spread": [2.5, 2.1, null]}}}, "fastest_reaction_by_r²SCAN+rVV10_at_250_C": {"equation": "N–H* + SiMe₃(NMe₂) → N–SiMe₃* + HNMe₂", "sort": "exchange of its NMe₂ with the face's N–H", "lengths_at_its_top_Å": {"N–H, parting": 1.58, "H–N, forming": 1.1, "Si–N, forming": 2.41}, "barrier_eV": {"r²SCAN+rVV10": 1.38, "rev-vdW-DF2": 1.32, "optB88-vdW": 1.37, "HSE06-D3(BJ)": 1.37, "ωB97M-V": 1.45, "spread": "0.13 eV (9%)"}, "top_eV": {"r²SCAN+rVV10": 0.67, "rev-vdW-DF2": 0.69, "optB88-vdW": 0.52, "HSE06-D3(BJ)": 0.61, "ωB97M-V": 0.66, "spread": "0.17 eV (25%)"}, "reaction_energy_with_the_by_product_in_the_gas_eV": {"r²SCAN+rVV10": -0.42, "rev-vdW-DF2": -0.34, "optB88-vdW": -0.43, "HSE06-D3(BJ)": -0.54, "ωB97M-V": -0.44, "spread": "0.20 eV (48%)"}, "desorption_barrier_of_the_by_product_eV": {"r²SCAN+rVV10": 0.5, "rev-vdW-DF2": 0.45, "optB88-vdW": 0.59, "HSE06-D3(BJ)": 0.53, "ωB97M-V": 0.55, "spread": "0.14 eV (28%)"}, "vibrations": "calculated", "log10_prefactor_per_second_at_250_C": 11.4}, "log10_rate_of_the_fastest_reaction_per_site_per_second": {"r²SCAN+rVV10": [-9.9, -8.2, -7.1], "rev-vdW-DF2": [-10.1, -8.4, -7.2], "optB88-vdW": [-8.0, -6.8, -5.9], "HSE06-D3(BJ)": [-9.2, -7.7, -6.6], "ωB97M-V": [-9.8, -8.1, -7.0], "spread": [2.1, 1.6, 1.3]}}}, "inhibitor_layers": {"W(110)": {"form": "a layer of SiC₅H₁₄N from SiMe₃(NMe₂), held by C–W and N–W bonds (SiMe₃(NMe₂) → SiC₅H₁₄N* + ½ H₂)", "molecules_in_the_cell": 3, "molecules_per_nm2": 2.0, "height_Å": 5.4, "bonds_to_the_face": {"Si–W": {"for_each_molecule": 0.3, "mean_Å": 3.18}, "C–W": {"for_each_molecule": 2.3, "mean_Å": 2.36}, "N–W": {"for_each_molecule": 1.0, "mean_Å": 2.4}}, "share_of_the_face_hidden_from_above": 0.84, "widest_opening_from_above_Å": 1.4, "widest_opening_with_one_missing_Å": 7.0, "energy_of_adding_the_first_eV": {"r²SCAN+rVV10": -1.63, "rev-vdW-DF2": -1.39, "optB88-vdW": -1.34, "spread": "0.29 eV (18%)"}, "loss_by_heat": {"equation": "C₅H₁₄NSi* → CH₂* + C₄H₁₂NSi*", "doubts": ["Only the scission of one of each molecule's Si–C bonds was searched. Its other bonds may part far sooner.", "Some of these results are doubtful; see the notes after them."], "top_eV": {"r²SCAN+rVV10": 0.15, "rev-vdW-DF2": 0.16, "optB88-vdW": 0.23, "spread": "0.08 eV (53%)"}, "reaction_energy_eV": {"r²SCAN+rVV10": -0.3, "rev-vdW-DF2": -0.24, "optB88-vdW": -0.12, "spread": "0.18 eV (60%)"}, "vibrations": "calculated and estimated", "log10_rate_of_crossing_its_top_per_molecule_per_second": {"r²SCAN+rVV10": [10.7, 11.0, 11.3], "rev-vdW-DF2": [10.5, 10.9, 11.1], "optB88-vdW": [9.7, 10.2, 10.6], "spread": [1.0, 0.8, 0.7]}, "notes_on_the_results": {"doubts": ["By r²SCAN+rVV10 at 250 °C its product mostly falls back, so its rate of crossing is an upper limit on its decomposing by this path.", "In C₅H₁₄NSi* → CH₂* + C₄H₁₂NSi* nothing was followed to the gas. Its products lie where the path ended, which may be far above their lowest places. So the molecule may decompose nearly as fast as it crosses that top."]}}, "loss_by_NH₃": {"equation": "C₅H₁₄NSi* + NH₃ → SiMe₃(NMe₂) + NH₂*", "doubts": ["Some of these results are doubtful; see the notes after them."], "top_eV": {"r²SCAN+rVV10": 0.7, "rev-vdW-DF2": 0.78, "optB88-vdW": 0.82, "spread": "0.12 eV (17%)"}, "reaction_energy_with_the_by_product_in_the_gas_eV": {"r²SCAN+rVV10": 0.1, "rev-vdW-DF2": 0.0, "optB88-vdW": 0.05, "spread": "0.10 eV (100%)"}, "vibrations": "calculated", "log10_rate_per_molecule_per_second": {"r²SCAN+rVV10": [-6.5, -5.1, -4.0], "rev-vdW-DF2": [-7.6, -5.9, -4.7], "optB88-vdW": [-8.1, -6.3, -5.1], "spread": [1.6, 1.2, 1.1]}, "notes_on_the_results": {"doubts": ["This is of NH₃'s binding. The face has rearranged under the bound molecule, in that 1 of its W–N bonds parted. The binding includes that, and no barrier to it was searched for.", "The layer is crowded, in that its weakest molecule gains 0.3 eV less than a lone one in r²SCAN+rVV10. Any one molecule's loss can relieve that, so a fast loss may only thin the layer."]}}}, "Si₃N₄": {"no_layer": "No layer was built, since by r²SCAN+rVV10 the whole molecule leaves within a second even at 100 °C, and no reaction that was found would leave a lasting product within an hour at 1 kPa and up to 400 °C."}}, "precursor_on_a_full_layer": {"W(110)": {"note": "These take the layer as given, though r²SCAN+rVV10 doesn't show it to stay at 150 or 250 or 350 °C.", "cell": "1.48 nm², with 147 atoms in the slab and its layer, 2×2 k-points and a cutoff of 510 eV", "not_searched": ["The clean face's reaction Ta(NtBu)(NMe₂)₃ → Ta(NMe₂)₃* + NtBu* wasn't searched here."], "whole_molecule": {"held_by": "no bond or hydrogen bond, going by distances", "shortest_distances_Å": {"its H to an inhibitor's H": 2.17}, "height_of_its_Ta_above_the_undisturbed_layer's_highest_heavy_atom_Å": 2.8, "bader_charge_of_the_bound_molecule_e": 0.0, "binding_energy_eV": {"r²SCAN+rVV10": -0.74, "rev-vdW-DF2": -0.63, "optB88-vdW": -0.97, "spread": "0.34 eV (46%)"}, "vibrations": "estimated", "desorption": {"log10_rate_constant_per_second": {"r²SCAN+rVV10": [12.3, "at once", "at once"], "rev-vdW-DF2": ["at once", "at once", "at once"], "optB88-vdW": [9.5, 11.5, 12.8]}}}, "fastest_reaction_by_r²SCAN+rVV10_at_250_C": {"equation": "Ta(NtBu)(NMe₂)₃ → C₁₀H₂₆N₄Ta* + H*, by C–H scission", "doubts": ["Some of these results are doubtful; see the notes after them."], "sort": "scission of one of its C–H bonds", "lengths_at_its_top_Å": {"C–H, parting": 1.4}, "barrier_eV": {"r²SCAN+rVV10": 1.41, "rev-vdW-DF2": 1.58, "optB88-vdW": 1.62, "spread": "0.21 eV (15%)"}, "top_eV": {"r²SCAN+rVV10": 0.67, "rev-vdW-DF2": 0.94, "optB88-vdW": 0.65, "spread": "0.29 eV (43%)"}, "reaction_energy_eV": {"r²SCAN+rVV10": -0.5, "rev-vdW-DF2": -0.15, "optB88-vdW": -0.47, "spread": "0.35 eV (70%)"}, "vibrations": "estimated", "log10_prefactor_per_second_at_250_C": 11.6, "notes_on_the_results": {"doubts": ["By r²SCAN+rVV10 at 250 °C its H could return within a second, so its rate holds only if that H is carried off.", "The search moved inhibitors by up to 2.6 Å across the face, and the energies include that. No barrier to those moves was calculated, so the layer may block more than this shows."]}}, "log10_rate_of_the_fastest_reaction_per_site_per_second": {"r²SCAN+rVV10": [-9.9, -8.8, -8.1], "rev-vdW-DF2": [-13.1, -11.4, -10.3], "optB88-vdW": [-9.6, -8.6, -7.9], "spread": [3.5, 2.8, 2.4]}, "other_reactions": [{"equation": "Ta(NtBu)(NMe₂)₃ → Ta(NtBu)(NMe₂)₂* + NMe₂*", "doubts": ["Some of these results are doubtful; see the notes after them."], "r²SCAN+rVV10": {"top_eV": 1.95, "reaction_energy_eV": 1.55}, "notes_on_the_results": {"doubts": ["At 250 °C its product mostly falls back.", "The search moved inhibitors by up to 2.6 Å across the face, and the energies include that. No barrier to those moves was calculated, so the layer may block more than this shows."]}}]}}, "precursor_on_a_layer_with_one_molecule_missing": {"W(110)": {"note": "These take the layer as given, though r²SCAN+rVV10 doesn't show it to stay at 150 or 250 or 350 °C.", "cell": "1.48 nm², with 126 atoms in the slab and its layer, 2×2 k-points and a cutoff of 510 eV", "not_searched": ["No further reaction was searched, since in the learned potential the precursor reacts freely with the face itself."], "whole_molecule": {"held_by": "bonding of its Ta to the face's W, bonding of its N to the face's W and bonding of its C to the face's W", "shortest_distances_Å": {"its N to the face's W": 2.06, "its Ta to the face's W": 2.72}, "height_of_its_Ta_above_the_undisturbed_layer's_highest_heavy_atom_Å": -2.2, "bader_charge_of_the_bound_molecule_e": -0.88, "binding_energy_eV": {"r²SCAN+rVV10": -2.19, "rev-vdW-DF2": -1.62, "optB88-vdW": -1.79, "spread": "0.57 eV (26%)"}, "vibrations": "estimated", "desorption": {"log10_prefactor_per_second_at_250_C": 25.7, "log10_rate_constant_per_second": {"r²SCAN+rVV10": [-1.2, 4.0, 7.5], "rev-vdW-DF2": [5.6, 9.5, 12.1], "optB88-vdW": [3.7, 7.9, 10.7], "spread": [6.8, 5.5, 4.6]}}}, "fastest_reaction_by_r²SCAN+rVV10_at_250_C": {"equation": "Ta(NtBu)(NMe₂)₃ → Ta(NtBu)(NMe₂)₂* + NMe₂*", "doubts": ["Some of these results are doubtful; see the notes after them."], "sort": "scission of its Ta–NMe₂ bond", "lengths_at_its_top_Å": {"Ta–N, parting": 3.15}, "reaction_energy_eV": {"r²SCAN+rVV10": -2.23, "rev-vdW-DF2": -1.64, "optB88-vdW": -1.8, "spread": "0.59 eV (26%)"}, "vibrations": "estimated", "log10_prefactor_per_second_at_250_C": 14.1, "notes_on_the_results": {"doubts": ["By r²SCAN+rVV10 at 250 °C its product mostly falls back, so its rate rests on the assumed further step, and would be higher if that is quicker, as when its parts move apart on the metal or one of them desorbs."]}}, "log10_rate_of_the_fastest_reaction_per_site_per_second": {"r²SCAN+rVV10": [0.6, 0.3, -2.8], "rev-vdW-DF2": [-1.2, -5.0, -7.6], "optB88-vdW": [0.1, -3.5, -6.3], "spread": [1.8, 5.3, 4.8]}}}, "comparison": {"about": "These are calculated steps on ideal slabs, and no forecast of whether or where a film grows, even where the methods agree. A rule that we built on such steps called 22 of 50 published cases of selective deposition rightly (44%), where always saying “no selectivity” gets 25. What follows comes from the same states as the rates above. The precursor's uptake is how often an empty site gains it for at least a second. Where the bound molecule stays that long, every collision is assumed to count, less any that a calculated saddle before that state turns back. Otherwise it's the collisions times the chance of its likeliest reaction that leaves its central atom there. It has a range where a product can fall back or carry that atom off, or where the whole molecule, if it ignored its neighbours, would fill most sites but leaves within a second, as the further step that uses that state up takes a second or no time. Where r²SCAN+rVV10 has a by-product leave within that second, its calculated exit is the further step, and gives no range. By our own criterion the inhibitor stays where a lone molecule takes the layer's form within 100 s at 100 Pa, and then can't return to the gas within a second. A form that loses an H to a metal, or an acidic one to a bare metallic nitride's N or a metal's adsorbed O (whose hop to the metal is assumed), stays instead unless it's over 0.2 eV uphill in free energy, with that H adsorbed or gone as H₂ at 0.1 Pa, and always where we lack the H's energy. The layer is then taken to be complete, unless heat removes one of its molecules, or takes one over the top of a scission on a metal (other than a β hydrogen's), within a second, which may only thin it, and the precursor then has no rate. Nor has it where a form that wouldn't last crosses such a top, or loses one of two fragments other than H, sooner than it returns to the gas. Otherwise, where no form stays the surface is taken to be clean, though a few molecules may still break there, and where only another form does, whose layer wasn't calculated, the precursor has no rate. A layer is full by our own cut-off on what a further molecule gains, and a missing molecule's site is as it was before the inhibitor came. Further bonds, cross-links and reactions of a molecule's leftover ligands are left out, and only a few sorts of loss were searched. A form that has given off a by-product is assumed not to return, though on a hydroxylated oxide it might, by taking a neighbouring OH's proton.", "the_inhibitor's_fate": {"W(110)": {"note": "These leave out a possible way of decomposing, which wasn't searched.", "r²SCAN+rVV10": ["thins or decomposes", "thins or decomposes", "thins or decomposes"], "rev-vdW-DF2": ["thins or decomposes", "thins or decomposes", "thins or decomposes"], "optB88-vdW": ["thins or decomposes", "thins or decomposes", "thins or decomposes"]}, "Si₃N₄": {"r²SCAN+rVV10": ["reacts too slowly to stay", "reacts too slowly to stay", "reacts too slowly to stay"], "rev-vdW-DF2": ["reacts too slowly to stay", "reacts too slowly to stay", "reacts too slowly to stay"], "optB88-vdW": ["reacts too slowly to stay", "reacts too slowly to stay", "reacts too slowly to stay"], "HSE06-D3(BJ)": ["reacts too slowly to stay", "reacts too slowly to stay", "reacts too slowly to stay"], "ωB97M-V": ["reacts too slowly to stay", "reacts too slowly to stay", "reacts too slowly to stay"]}}, "log10_of_the_precursor's_uptake_on_W(110)_over_that_on_Si₃N₄": {"without the inhibitor": {"r²SCAN+rVV10": [1.1, 2.5, 3.4], "rev-vdW-DF2": [3.4, 4.3, 4.9], "optB88-vdW": [0.0, 0.8, 1.9], "spread": [3.4, 3.5, 3.0]}}, "at_250_C": {"the inhibitor": "By r²SCAN+rVV10, on W(110) the inhibitor thins or decomposes, and on Si₃N₄ it reacts too slowly to stay. On W(110) heat breaks up a better-held molecule of the layer in very roughly 10^-11 s (C₅H₁₄NSi* → CH₂* + C₄H₁₂NSi*, -0.3 eV), though its fragments may rejoin. What that leaves can differ from the calculated gap.", "without the inhibitor": "By r²SCAN+rVV10, on W(110) the precursor binds by 4.6 eV and stays, and is assumed to be taken up at every collision, which is an upper limit, as any barrier on its way in is left out. On Si₃N₄ the precursor is taken up by reacting (N–H* + Ta(NtBu)(NMe₂)₃ → N–Ta(NtBu)(NMe₂)₂* + HNMe₂), at about 10^2 s⁻¹. Its calculated uptake is at least tenfold faster on W(110) by r²SCAN+rVV10 and rev-vdW-DF2, but within tenfold on the two by optB88-vdW. It's over 1 s⁻¹ on both by r²SCAN+rVV10 and optB88-vdW."}}, "run_times": {"about": "Measured hours of all the calculations that this pair draws on, most of which other records share. A card is a GPU.", "programs": ["dft", "dft", "PET-MAD-S 1.6.0", "simple-dftd3 1.7"], "r²SCAN+rVV10": {"core_hours": 1654.11}, "rev-vdW-DF2": {"core_hours": 134.01}, "optB88-vdW": {"core_hours": 181.78}, "HSE06-D3(BJ)": {"core_hours": 18.57, "card_hours": 0.03}, "ωB97M-V": {"core_hours": 38.78, "card_hours": 0.06}, "searches, and other runs": {"core_hours": 431.16, "card_hours": 0.18}}}